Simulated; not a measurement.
{"formula": "SrY2Ga2", "space_group": "P4/mbm", "property": "electric field gradients and quadrupole couplings", "method": {"name": "r²SCAN", "program": "dft", "known_error": "These runs use the DFT code's usual PAW data, as the ground state did."}, "notes": ["The gradients are for atoms at rest. Vzz is the tensor's principal value of largest size. A coupling is the size of eQVzz/h, for the isotope's tabulated quadrupole moment Q (Stone, IAEA, INDC(NDS)-0833, 2021).", "The gradients are those of the magnetic state, whose order, uneven filling of the orbitals or slight distortion can give a site a gradient or an asymmetry that the structure's symmetry forbids. Where it makes a site's atoms differ, the largest is given. An NQR line leaves out the hyperfine field of that order, which would split it.", "The remaining notes are on the crystal's structure and ground state.", "r²SCAN can give a metal moments that are too large, or that the real one lacks, and can choose the wrong order."], "caution": "Some of these results are doubtful; see the notes after them.", "values": {"sites": {"Y": {"Vzz_1e21_V_per_m2": 6.69, "asymmetry": 0.11}, "Sr": {"Vzz_1e21_V_per_m2": 10.2, "asymmetry": 0.0, "isotope": "87Sr", "quadrupole_coupling_size_MHz": 75.3, "highest_NQR_line_MHz": 12.5}, "Ga": {"Vzz_1e21_V_per_m2": -5.16, "asymmetry": 0.56, "Vzz_axis": "at right angles to c", "isotope": "69Ga", "quadrupole_coupling_size_MHz": 21.3, "highest_NQR_line_MHz": 11.2}}}, "structure": {"cell": {"a": 8.184, "c": 4.059}, "sites": [["Y", "4g", 0.1728, 0.6728, 0], ["Sr", "2b", 0, 0, 0.5], ["Ga", "4h", 0.3837, 0.8837, 0.5]], "relaxed_in": "r²SCAN", "starting_structure": "a guess, made by putting other elements into a known structure and scaling its cell"}, "ground_state": {"method": "r²SCAN", "program": "dft", "energy_above_hull_meV_per_atom": 172, "magnetic_order": "antiferromagnetic"}, "notes_on_the_results": {"notes": ["By Löwdin's projections in the DFT code, Ga's p orbital along the axis of Vzz holds 0.97 electrons, and the two across it 0.80 each on average. These counts move charge from anions to cations, so they compare only between sites with like neighbours, and to about 0.03 electron. In our tests an imbalance of under 0.2 electron followed the gradient poorly.", "At Y and Sr, a coarser mesh of k-points may change the gradient by up to a quarter, or by 0.04 × 10²¹ V/m² where it is small."]}, "run_times": {"this_property": ["r²SCAN single point with electric field gradients (20 atoms, 360 k-points, spin-polarised): 87 s on 16 vCPUs (Intel Xeon).", "r²SCAN single point with electric field gradients on a coarser k-mesh as a check (20 atoms, 180 k-points, spin-polarised): 2.3 min on 4 vCPUs (Intel Xeon).", "r²SCAN single point, 2 runs (20 atoms, 192 k-points, spin-polarised): 60 to 73 s each on 16 vCPUs (Intel Xeon).", "Together these used 68 vCPU-minutes."]}}